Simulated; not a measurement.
{"fragment": "cyclo[CH2CH2CH2CHCH]", "formula": "C5H8", "face": "Cu(111)", "about": "Part of a network of reactions for the thermal atomic layer deposition of Cu on itself. The slab was cut from the crystal at rev-vdW-DF2's lattice (a = 3.608 Å), and is 6.2 Å thick, with its lowest 50% of atoms held. In rev-vdW-DF2's tests of this slab with Cl, CO and an adatom, a finer k-mesh than the energies' moved an energy of adsorption by up to 0.02 eV (1.4%), a wider cell (where the site was the same) by 0.03 eV (2.2%), and more held layers by 0.04 eV (3.0%), where the percentages are of those energies' mean size.", "method": "Plane-wave PAW DFT. rev-vdW-DF2 made the structures and vibrations, from starts that learned potentials proposed, and r²SCAN+rVV10, optB88-vdW and RPBE are single points on those structures. optB88-vdW is close kin to rev-vdW-DF2, so their agreement shows little, and RPBE has no dispersion, so it binds large fragments too weakly. A star marks what is adsorbed. Each fragment is alone in its cell on a clean face, where a film that grows is crowded and rough. Energies are electronic, with no zero-point energy unless they say so. The slab is Cu64, with its lowest 32 atoms held, in a cell of 0.90 nm² by 22.5 Å, with a dipole correction. Its k-mesh is 2×2 shifted for structures and 4×4 shifted for energies, which are extrapolated from a Gaussian smearing of 0.2 eV. Each energy had a search for lower electronic states. rev-vdW-DF2's also tested for a magnet, and the other methods have spin only where it found one. Free molecules and solids were relaxed in rev-vdW-DF2 too, in cells and meshes of their own, and each method has one cutoff for them and the slab. Atoms count as bonded within 1.22 times the sum of their covalent radii plus 0.1 Å, and hollows of different stacking aren't told apart. Wavenumbers are with the slab held still, so by the reduced mass the stretch of a bond to one of its atoms is too low, by up to about half where that atom is much the lighter.", "search": "The learned potential PET-MAD relaxed 112 starts, which were made by docking it at random sites. It then tried 96 changes to the lowest. Another learned potential relaxed 144 more starts. DFT relaxed 4 of the proposed structures.", "known_errors": ["Against 9 binding energies of H, O and small molecules on Ru, Rh and Ir, derived from measurements, the mean absolute error was 0.33 eV (29% of the mean size) in rev-vdW-DF2, 0.49 (43%) in r²SCAN+rVV10, 0.33 (29%) in optB88-vdW and 0.29 (25%) in RPBE. In rev-vdW-DF2, all of them were too strong. RPBE's error is mostly that of NH₃ and two alkanes, which it binds too weakly or not at all. In rev-vdW-DF2, 7 differences between them of over 0.2 eV (0.61 on average) were 25% off, and 100% had the right sign. So rev-vdW-DF2 missed our pass mark (0.2 eV and 25%, with differences under 50% off and 85% right in sign). Trends between faces are barely tested. No measured case had a halogen, a precursor or a large ligand, or was on Mo or a compound.", "A random 75 early fragments were searched again, about three times as hard and from another seed. In rev-vdW-DF2 that found a state over 0.1 eV lower (3% of a mean formation energy) in 6 of them, by at most 0.8 eV. The larger ones among them had had about 50 to 65 starts on PET-MAD, where later ones have 112."], "adsorption_energy_eV": {"reaction": "cyclo[CH2CH2CH2CHCH](g) → cyclo[CH2CH2CH2CHCH]*", "rev-vdW-DF2": -0.59, "r²SCAN+rVV10": -0.83, "optB88-vdW": -0.65, "RPBE": 0.44, "range": "1.27 eV, 202% of their mean size (0.24 eV without RPBE)", "signs": "differ, but only by RPBE's"}, "formation_energy_eV": {"reaction": "5 CH4(g) → cyclo[CH2CH2CH2CHCH]* + 6 H2(g)", "rev-vdW-DF2": 4.22, "r²SCAN+rVV10": 4.59, "optB88-vdW": 4.15, "RPBE": 5.81, "range": "1.66 eV, 35% of their mean size (0.44 eV without RPBE)", "signs": "agree"}, "desorption": {"about": "Whole, by detailed balance with an ideal gas, assuming that every collision sticks with no barrier, on 15 sites a nm². It may react sooner. The adsorbate's atoms vibrate harmonically on a rigid slab, with imaginary modes and those under 50 cm⁻¹ raised to that, which understates the entropy of what is loosely bound.", "°C": [200, 300, 400], "rev-vdW-DF2_zero_point_change_on_adsorbing_eV": -0.0, "free_energy_of_adsorption_at_10_Pa_eV": {"rev-vdW-DF2": [0.63, 0.88, 1.12], "r²SCAN+rVV10": [0.39, 0.64, 0.88], "optB88-vdW": [0.57, 0.82, 1.06]}, "log10_rate_constant_per_s": {"rev-vdW-DF2": [10.7, 11.7, 12.3], "r²SCAN+rVV10": [8.1, 9.5, 10.5], "optB88-vdW": [10.1, 11.1, 11.9], "range": [2.6, 2.2, 1.8]}, "unbound_at_this_structure_or_too_weakly_bound_for_a_rate_in": ["RPBE"]}, "in_rev-vdW-DF2": {"bonded": "no bond to the slab", "bonds_to_the_slab_Å": "none, and the nearest contact is 2.31 Å", "own_bonds_Å": {"C1–C3": 1.37, "C3–C5": 1.51, "C5–C8": 1.54, "C1–C11": 1.51, "C8–C11": 1.54}, "bader_charge_e": 0.02, "bader_charges_e": {"C1": -0.09, "C3": -0.09, "C5": 0.04, "C8": 0.03, "C11": 0.04}, "work_function_eV": {"clean": 5.02, "with_it": 4.05}, "largest_move_of_a_slab_atom_Å": 0.21, "wavenumbers_cm-1": "49 53 62 85 134 158 225 388 579 726 746 797 837 876 894 926 944 1007 1009 1077 1095 1169 1181 1255 1258 1272 1322 1408 1411 1425 1511 2824 2898 2899 2932 2934 3005 3048 3065", "structure_Å": "C1 0.00 0.00 2.55; H2 0.98 0.46 2.39; C3 -1.18 0.68 2.55; H4 -1.27 1.76 2.40; C5 -2.29 -0.14 3.16; H6 -2.48 0.24 4.18; H7 -3.25 -0.08 2.62; C8 -1.70 -1.56 3.19; H9 -2.04 -2.16 4.05; H10 -2.01 -2.11 2.28; C11 -0.17 -1.37 3.16; H12 0.26 -1.35 4.18; H13 0.36 -2.17 2.62"}, "run_times": ["a search for a fragment's poses with the learned potential PET-MAD (77 atoms): 583 s on 16 vCPUs (AMD EPYC).", "relaxations with a learned potential, and not DFT (77 atoms): 23 s on one shared H100.", "rev-vdW-DF2 relaxation of a slab, 5 runs (64 to 77 atoms): 33 to 682 s each on 16 vCPUs (AMD EPYC, Intel Xeon).", "rev-vdW-DF2 single point on a slab, with a search for lower electronic states, 3 runs (64 to 77 atoms): 61 to 545 s each on 16 vCPUs (AMD EPYC, Intel Xeon).", "r²SCAN+rVV10 single point on a slab, with a search for lower electronic states, 2 runs (64 to 77 atoms): 156 to 263 s each on 16 vCPUs (AMD EPYC).", "optB88-vdW single point on a slab, with a search for lower electronic states, 2 runs (64 to 77 atoms): 51 to 136 s each on 16 vCPUs (AMD EPYC, Intel Xeon).", "RPBE single point on a slab, with a search for lower electronic states, 2 runs (64 to 77 atoms): 42 to 155 s each on 16 vCPUs (AMD EPYC, Intel Xeon).", "rev-vdW-DF2 force constants of an adsorbate by finite differences in the DFT code, 3 runs (77 atoms): 434 to 557 s each on 16 vCPUs (AMD EPYC, Intel Xeon)."]}